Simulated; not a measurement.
{"formula": "CaGeO3", "space_group": "R-3", "property": "effective masses", "method": {"name": "r²SCAN without spin–orbit coupling or phonons, as the bare bands' conductivity masses, averaged over each edge's carriers at 300 K", "program": "The DFT code and BoltzTraP2 26.3.1", "known_error": "We have no test on bands as narrow as its holes', whose masses depend strongly on the functional, and whose real carriers often hop as small polarons, while in our tests the electrons' masses of 12 semiconductors were 8% off HSE06's."}, "notes": ["A carrier's mass is the harmonic mean over directions.", "The distance to the next band is the least at one k-point, among the states within 0.1 eV of the edge.", "Coordinates of k are in the reciprocal axes of the conventional cell.", "The remaining notes are on the crystal's structure and ground state.", "The gap in r²SCAN is typically 20 to 30% too narrow, by our tests."], "structure": {"cell": {"a": 5.146, "c": 15.143}, "sites": [["Ca", "6c", 0, 0, 0.1352], ["Ge", "6c", 0, 0, 0.3408], ["O", "18f", 0.0098, 0.398, 0.9287]], "relaxed_in": "r²SCAN", "starting_structure": "a calculated one from the Open Quantum Materials Database"}, "values": {"electron_mass_mₑ": 0.44, "electron_masses_by_direction_mₑ": {"in the ab plane": 0.4, "along c": 0.55}, "electron_density_of_states_mass_mₑ": 0.43, "effective_density_of_conduction_states_at_300_K_per_cm3": 7.1e+18, "conduction_bottom_at": "Γ", "distance_to_the_next_conduction_band_eV": 2.45, "hole_mass_mₑ": 3.5, "hole_masses_by_direction_mₑ": {"in the ab plane": 3.0, "along c": 5.6}, "hole_density_of_states_mass_mₑ": 16, "effective_density_of_valence_states_at_300_K_per_cm3": 1.6e+21, "valence_top_at": "near k = (0.29, −0.25, 0.67)", "distance_to_the_next_valence_band_eV": 0.07}, "ground_state": {"method": "r²SCAN", "program": "dft", "energy_above_hull_meV_per_atom": 83, "magnetic_order": "none"}, "notes_on_the_results": {"notes": ["The remaining notes are on the crystal's structure and ground state.", "The crystal lies 83 meV per atom above another structure of this formula, one from the Materials Project in space group I4_1/a."]}, "run_times": {"this_property": ["r²SCAN single point with band energies, 2 runs (10 atoms, 98 k-points): 6 s (bands at 1 k-point) and 10 s (bands at 78 k-points) on 4 vCPUs (AMD EPYC).", "r²SCAN single point with band energies, 4 runs (10 atoms, 98 k-points): from 7 s to 13 s (both of those: bands at 320 k-points) on 16 vCPUs (AMD EPYC), summing to 46 s.", "BoltzTraP2, band interpolation and Boltzmann transport (10 atoms, 6 bands, 606 irreducible k-points): 9 s on 4 vCPUs (Intel Xeon).", "Together these used 14 vCPU-minutes."]}}